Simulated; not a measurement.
{"formula": "MnIBr4", "space_group": "C2/c", "property": "Bader charges", "method": {"name": "r²SCAN+U+rVV10 (U = 1.7 eV on Mn), with Bader's analysis of the density", "program": "our DFT code", "known_error": "In our tests on over 100 crystals, our DFT code's and VASP's mean charges of an element differed by 0.01 e in the median, and by about 0.3 e at most, in perchlorates, where our DFT code's match a calculation with all the electrons."}, "notes": ["Sites are numbered by element in the order of the structure's list, and are given only where an element's atoms differ by 0.05 e or more.", "A Bader charge is not an oxidation state: in a salt it's usually smaller, and in an alloy it also counts how the atoms share the space.", "Our own script averages the atoms' charges, and gives any maximum of the density on a bond between two like atoms of a non-metal or metalloid to those atoms.", "Electrons between the atoms, as in an electride, count as an atom's unless the density has a maximum there.", "The values leave out spin–orbit coupling.", "The remaining notes are on the crystal's structure and ground state.", "r²SCAN+U+rVV10 can choose the wrong magnetic order, or give one to a crystal that really has none."], "caution": "The crystal's structure or ground state is in some doubt; see the notes after the results.", "structure": {"cell": {"a": 8.538, "b": 16.013, "c": 6.732, "beta": 120.87}, "sites": [["Mn", "4e", 0, 0.0488, 0.25], ["I", "4e", 0, 0.6646, 0.25], ["Br", "8f", 0.1829, 0.1842, 0.2299], ["Br", "8f", 0.2103, 0.0535, 0.6929]], "relaxed_in": "r²SCAN+U+rVV10 (U = 1.7 eV on Mn)", "starting_structure": "a calculated one from the Alexandria database"}, "values": {"mean_charges_e": {"Mn": 1.38, "I": 0.44, "Br": -0.46}, "charges_of_unlike_sites_e": {"Br1": -0.34, "Br2": -0.57}, "mean_basin_volumes_Å3": {"Mn": 11.5, "I": 39.0, "Br": 36.0}}, "ground_state": {"method": "r²SCAN+U+rVV10", "program": "our DFT code", "energy_above_hull_meV_per_atom": 80, "magnetic_order": "ferromagnetic"}, "notes_on_the_results": {"notes": ["The remaining notes are on the crystal's structure and ground state.", "The crystal's relaxation moved far from the starting structure.", "The crystal comes out as a metal with its U, which suits insulators: a U favours moments, and an order of charges or orbitals that would open a gap can be missed."]}, "run_times": {"this_property": ["Our DFT code, r²SCAN+U+rVV10 single point with Bader charges (12 atoms, 240 k-points, spin-polarised): 1.8 min on 16 vCPUs (Intel Xeon)."]}}